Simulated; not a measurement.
{"formula": "LaCuSi", "space_group": "Immm", "property": "electric field gradients and quadrupole couplings", "method": {"name": "r²SCAN", "program": "dft", "known_error": "In our tests on 74 crystals, 83 quadrupole couplings of various elements lay typically 10% from the measured ones, and within 25% four times in five, though small ones can be far off."}, "notes": ["The gradients are for atoms at rest. Vzz is the tensor's principal value of largest size. A coupling is the size of eQVzz/h, for the isotope's tabulated quadrupole moment Q (Stone, IAEA, INDC(NDS)-0833, 2021)."], "caution": "Some of these results are doubtful; see the notes after them.", "structure": {"cell": {"a": 4.168, "b": 7.377, "c": 8.366}, "sites": [["La", "4i", 0, 0, 0.2582], ["Cu", "4g", 0, 0.3252, 0], ["Si", "4h", 0, 0.3363, 0.5]], "relaxed_in": "r²SCAN", "starting_structure": "a calculated one from the Alexandria database"}, "values": {"sites": {"La": {"Vzz_1e21_V_per_m2": 6.35, "asymmetry": 0.26, "isotope": "139La", "quadrupole_coupling_size_MHz": 31.6, "highest_NQR_line_MHz": 6.72}, "Cu": {"Vzz_1e21_V_per_m2": 9.23, "asymmetry": 0.09, "Vzz_axis": "along c", "isotope": "63Cu", "quadrupole_coupling_size_MHz": 49.1, "highest_NQR_line_MHz": 24.6}, "Si": {"Vzz_1e21_V_per_m2": 2.16, "asymmetry": 0.0}}}, "ground_state": {"method": "r²SCAN", "program": "dft", "energy_above_hull_meV_per_atom": 41, "magnetic_order": "none"}, "notes_on_the_results": {"notes": ["By Löwdin's projections, Cu's d orbitals hold 9.70 electrons, and dxy + dx²−y² − (dxz + dyz)/2 − dz² is −0.03, with z along the axis of Vzz. These counts move charge from anions to cations, so they compare only between sites with like neighbours, and to about 0.03 electron. A positive imbalance makes Vzz more positive, but uneven p orbitals, which aren't counted, often outweigh it.", "At La and Si, a coarser mesh of k-points may change the gradient by up to a quarter, or by 0.04 × 10²¹ V/m² where it is small.", "The remaining notes are on the crystal's structure and ground state.", "The crystal lies 41 meV per atom above another structure of this formula, a measured one (COD 1542213) in space group P6_3/mmc."]}, "run_times": {"this_property": ["r²SCAN single point with electric field gradients, 2 runs (6 atoms): 6 s (1,728 k-points) and 42 s (3,600 k-points) on 16 vCPUs.", "r²SCAN single point (6 atoms, 720 k-points): 35 s on 4 vCPUs (Intel Xeon).", "Together these used 15 vCPU-minutes."]}}